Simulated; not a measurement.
{"title": "The residual resistivity of Ni5Al3 (space group Cmmm) with Ni on sites of Al, 6.2 for each 100 of all its sites, which is 17% of its Al sites", "composition, at.%": {"Al": 31.2, "Ni": 68.8}, "the perfect crystal": "Ni5Al3 (space group Cmmm), Cmmm (65)", "series": ["The residual resistivity of Ni5Al3 (space group Cmmm) with Ni on sites of Al", "The residual resistivity of Ni5Al3 (space group Cmmm) with defects, about 6 for each 100 of all the crystal's sites", "The residual resistivity of aluminides with the other element on sites of Al, about 6 for each 100 of all the crystal's sites"], "method": "The Kubo–Greenwood formula, summed by our own script on the levels and velocities of plane-wave PAW DFT in VASP 6.6.1, in PBEsol, r²SCAN and LDA, all on structures that PBEsol relaxed at 400 eV on 2×2×2 k-points. Each method has one self-consistent run on each cell, on 8 other inequivalent k-points, at 400 eV, with a Gaussian smearing of 0.1 eV and the PBE PAW datasets Al and Ni. The moments are collinear and began parallel, but were free to turn over, and no other magnetic order was tried. Each spin's resistivity is fitted alone, and the two are combined in parallel, as if no spin flipped. PBEsol comes first, since r²SCAN tends to overestimate metals' moments. Since weak moments are easily lost, each run's charge first settled without spin, and moments of 0.4 μB on each Ni then had 20 steps of plain mixing, before Pulay's. The atoms' relaxation lacked that care, and may have had smaller moments or none. The perfect crystal was run without spin. A periodic cell conducts perfectly by itself, so each one's conductivity, as a mean over directions, was summed with an added scattering rate η of 0.1 to 0.5 eV (a Lorentzian's half width), and fitted to 1/(ρ + aη) + cη. The result is the cells' mean ρ, and the extrapolation is our own. The atoms are at rest, so it leaves out phonons, as well as grain boundaries, surfaces, spin–orbit coupling and localisation beyond the cell.", "structures found by": "Three supercells of different shapes each had 72 Al and 120 Ni sites. In each, 12 random Al atoms were replaced by Ni. Each cell was shaken and relaxed on the learned potential PET-MAD, and PBEsol then relaxed its atoms and its cell. The disorder is frozen in, and wasn't annealed. We didn't calculate whether the crystal would hold so much, or would hold it in this form, so a real film may instead have other defects, clusters or a second phase.", "our tests": "We compared about 680 of our results with about 3 defects for each 100 sites, in PBEsol, with the dilute limit by another method and program, which they needn't match exactly. In hosts with ample carriers, about 530 defects with no spin gave a median of 0.99 times that limit, with four fifths between 0.78 and 1.22 times, and all between 0.3 and 2.5. Another 70 weak scatterers, whose limit is under 5 µΩ·cm, gave 0.8 to 2.3 times, and 34 that were run with spin 0.2 to 1.9. In semimetals and other hosts with few carriers, 46 gave 0.1 to 3.3 times. That leaves out the cases that we call unresolved and ten whose guests lay in another place, and no larger amount was compared. The functionals share these errors, so their spread is no bound on them.", "lab check": "This method narrowly passed its lab check on crystals. r²SCAN (or PBEsol, for three with moments) was off by a factor of 1.32 on average, where our limit for passing is 1.35, against the measured residual resistivities of 21 crystals with 2 to 26% of vacancies or solutes. It gave 0.6 to 1.3 times the measured value, but 3.5 times for one nitride whose perfect crystal is unstable. It put in the right order all ten pairs that differ only in amount, and whose measured values differ by over 20%. None had interstitials or exchanged atoms, and none was of NiAl, TiN, Ru, Mo, Rh or Ir.", "doubts": ["Its moments began parallel, and its electrons' spins never flip. Unaligned moments or spin–orbit coupling could raise the value. r²SCAN tends to overestimate metals' moments.", "Some of these results are doubtful; see the notes after them."], "the methods' range, as % of their mean": 12, "the first cell": {"vectors, Å": [[6.609, 7.34, -7.347], [-9.915, 3.671, -7.347], [-3.305, 11.006, 7.344]], "atoms, Å": [["Al", -6.61, 11.08, -3.63], ["Al", -6.61, 8.97, -1.84], ["Al", -6.61, 11.08, -0.07], ["Al", 0.02, 16.35, -5.53], ["Al", -6.63, 13.04, 1.81], ["Al", -3.3, 14.68, -7.23], ["Al", -3.31, 14.69, -3.8], ["Al", -3.3, 12.64, -1.84], ["Al", -3.29, 16.69, -1.85], ["Al", -3.31, 14.62, 0.07], ["Al", 0.03, 5.69, -5.5], ["Al", -6.61, 11.0, 3.65], ["Al", -0.03, 16.28, -1.82], ["Al", -3.31, 2.04, -1.84], ["Al", -3.32, 5.39, -5.62], ["Al", -3.31, 9.3, -5.6], ["Al", -3.3, 7.35, -3.71], ["Al", -3.3, 5.31, -1.84], ["Al", -3.27, 9.39, -1.84], ["Al", -3.3, 7.35, 0.02], ["Al", 3.32, 12.71, -5.41], ["Al", -3.34, 9.3, 1.92], ["Al", -6.62, 3.68, -3.69], ["Al", 0.02, 8.96, -9.2], ["Al", -6.61, 5.72, -1.83], ["Al", 0.0, 11.0, -7.33], ["Al", 0.02, 8.98, -5.48], ["Al", 0.02, 13.02, -5.5], ["Al", 0.0, 11.02, -3.66], ["Al", -0.02, 9.01, -1.81], ["Al", -0.02, 13.04, -1.82], ["Al", 0.0, 11.08, 0.1], ["Al", 0.01, 9.07, 1.91], ["Al", -9.91, 12.74, -1.92], ["Al", -9.92, 16.61, -1.94], ["Al", -3.33, 9.3, 5.43], ["Al", -6.6, 18.36, -7.35], ["Al", -6.6, 16.33, -5.52], ["Al", -0.01, 3.66, -3.69], ["Al", -0.03, 1.63, -1.85], ["Al", 0.0, 3.74, -0.07], ["Al", -3.32, 12.63, -12.86], ["Al", -9.91, 9.4, -5.5], ["Al", 3.31, 7.34, -7.32], ["Al", 3.31, 5.31, -5.48], ["Al", 3.34, 9.39, -5.47], ["Al", 3.31, 7.41, -3.58], ["Al", -6.62, 8.96, -9.2], ["Al", -6.61, 11.08, -7.42], ["Al", -6.63, 9.0, -5.53], ["Al", -6.6, 13.04, -5.52], ["Al", -3.32, 14.69, -11.0], ["Al", -3.3, 12.65, -9.17], ["Al", -9.92, 9.35, -1.82], ["Al", -9.93, 14.69, -0.05], ["Al", -3.3, 19.99, -5.54], ["Al", -6.65, 5.7, -5.53], ["Al", -6.61, 18.41, -3.73], ["Al", -6.58, 16.4, -1.79], ["Al", -3.29, 9.29, -9.1], ["Ni", -6.58, 12.94, -1.85], ["Ni", -9.89, 11.03, -3.68], ["Ni", -8.22, 12.89, -3.66], ["Ni", -8.26, 9.19, -3.67], ["Ni", -8.17, 11.01, -1.85], ["Ni", -5.05, 10.98, -1.85], ["Ni", -9.91, 11.0, -0.01], ["Ni", -8.28, 12.87, -0.04], ["Ni", -8.25, 9.19, 0.0], ["Ni", -8.14, 10.98, 1.81], ["Ni", -5.1, 11.05, 1.81], ["Ni", -3.31, 12.77, -5.52], ["Ni", -3.3, 16.58, -5.53], ["Ni", -6.61, 14.68, -7.41], ["Ni", -4.96, 16.51, -7.35], ["Ni", -4.94, 12.85, -7.35], ["Ni", -4.91, 14.68, -5.52], ["Ni", -1.68, 14.68, -5.52], ["Ni", -6.56, 14.67, -3.62], ["Ni", -4.96, 16.54, -3.68], ["Ni", -4.93, 12.85, -3.68], ["Ni", -4.78, 14.65, -1.85], ["Ni", -1.87, 14.66, -1.85], ["Ni", -3.34, 12.77, 1.84], ["Ni", -6.61, 14.68, -0.05], ["Ni", -4.9, 16.53, -0.01], ["Ni", -4.96, 12.85, 0.0], ["Ni", -4.88, 14.71, 1.84], ["Ni", -1.71, 14.64, 1.85], ["Ni", -3.28, 18.32, -3.7], ["Ni", -8.26, 12.85, 3.65], ["Ni", -1.64, 16.52, -3.7], ["Ni", -1.48, 18.34, -1.84], ["Ni", 1.48, 18.33, -1.83], ["Ni", -3.3, 7.34, -7.36], ["Ni", -6.66, 7.32, -7.37], ["Ni", -5.01, 9.16, -7.36], ["Ni", -5.01, 5.52, -7.38], ["Ni", -4.87, 7.34, -5.54], ["Ni", -1.75, 7.34, -5.53], ["Ni", -6.63, 7.34, -3.69], ["Ni", -4.96, 9.18, -3.69], ["Ni", -4.97, 5.52, -3.7], ["Ni", -4.78, 7.34, -1.85], ["Ni", -1.78, 7.31, -1.84], ["Ni", -6.58, 7.34, -0.01], ["Ni", -4.95, 9.18, -0.01], ["Ni", -4.94, 5.5, 0.01], ["Ni", -4.84, 7.33, 1.86], ["Ni", -1.76, 7.36, 1.86], ["Ni", -3.29, 10.96, -11.03], ["Ni", -1.68, 12.84, -11.02], ["Ni", -1.63, 9.18, -11.03], ["Ni", -1.5, 11.0, -9.18], ["Ni", 1.49, 11.02, -9.18], ["Ni", -3.3, 11.02, -7.32], ["Ni", -1.64, 12.83, -7.33], ["Ni", -1.6, 9.16, -7.34], ["Ni", -1.55, 11.04, -5.5], ["Ni", 1.53, 11.02, -5.49], ["Ni", -3.3, 11.01, -3.73], ["Ni", -1.67, 12.83, -3.69], ["Ni", -1.65, 9.18, -3.68], ["Ni", -1.49, 11.02, -1.81], ["Ni", 1.56, 11.01, -1.81], ["Ni", 0.02, 12.87, 1.87], ["Ni", -3.31, 11.02, 0.04], ["Ni", -1.67, 12.83, 0.04], ["Ni", -1.65, 9.19, 0.03], ["Ni", -1.64, 11.04, 1.86], ["Ni", -8.31, 14.68, -5.48], ["Ni", -9.92, 14.7, -3.7], ["Ni", -3.37, 11.03, 3.65], ["Ni", -1.69, 12.81, 3.63], ["Ni", -1.67, 9.19, 3.67], ["Ni", -11.5, 14.67, -1.87], ["Ni", -8.32, 14.66, -1.86], ["Ni", 3.3, 14.67, -3.64], ["Ni", 3.32, 12.79, -1.83], ["Ni", -0.02, 14.66, -3.66], ["Ni", 1.59, 16.49, -3.67], ["Ni", 1.65, 12.85, -3.63], ["Ni", 1.75, 14.67, -1.84], ["Ni", -5.04, 18.37, -9.2], ["Ni", -6.62, 20.21, -5.52], ["Ni", -0.02, 14.63, 0.04], ["Ni", 1.64, 16.5, 0.01], ["Ni", 1.68, 12.84, -0.01], ["Ni", -8.2, 18.28, -5.52], ["Ni", -5.01, 18.29, -5.52], ["Ni", -0.02, 5.58, -1.84], ["Ni", -3.33, 3.7, -3.7], ["Ni", -1.67, 5.52, -3.68], ["Ni", -5.0, 12.84, 3.64], ["Ni", -1.55, 3.66, -1.86], ["Ni", 1.53, 3.63, -1.87], ["Ni", -3.3, 3.69, 0.02], ["Ni", -1.67, 5.53, 0.0], ["Ni", -1.64, 1.84, 0.0], ["Ni", -1.48, 3.69, 1.83], ["Ni", -8.45, 7.35, -5.52], ["Ni", 0.06, 7.34, -7.34], ["Ni", 1.67, 9.19, -7.33], ["Ni", -1.65, 16.49, 0.01], ["Ni", 1.84, 7.35, -5.47], ["Ni", 4.83, 7.29, -5.48], ["Ni", -6.61, 12.92, -9.16], ["Ni", 0.0, 7.32, -3.65], ["Ni", 1.65, 9.2, -3.64], ["Ni", 1.66, 5.51, -3.65], ["Ni", 1.68, 7.3, -1.83], ["Ni", -5.02, 10.98, -9.18], ["Ni", -0.02, 7.34, 0.01], ["Ni", 1.62, 9.21, 0.0], ["Ni", -8.26, 9.21, -7.37], ["Ni", -8.09, 11.03, -5.52], ["Ni", -5.09, 11.04, -5.52], ["Ni", 3.32, 11.02, -3.6], ["Ni", -11.55, 9.2, -3.63], ["Ni", -4.93, 12.86, -10.99], ["Ni", -4.84, 14.68, -9.15], ["Ni", -1.82, 14.68, -9.16], ["Ni", 3.28, 18.29, 0.0], ["Ni", -8.3, 5.49, -7.37], ["Ni", -11.56, 12.85, -0.02], ["Ni", -8.16, 3.62, -5.53], ["Ni", -5.11, 3.69, -5.54], ["Ni", -9.91, 18.3, -3.69], ["Ni", -4.97, 9.18, -11.02], ["Ni", -8.2, 16.5, -3.69], ["Ni", -4.85, 7.32, -9.19], ["Ni", -1.75, 7.34, -9.19]]}, "notes_on_the_results": {"doubts": ["In r²SCAN a higher range of η moves the value by over 20%.", "The perfect crystal should give zero, but gives 9.5 µΩ·cm in PBEsol, 8.8 µΩ·cm in r²SCAN and 9.3 µΩ·cm in LDA, as the fit can take low transitions between a crystal's own bands for scattering. This value may be too high by about as much."]}, "run_times": ["relaxations with the learned potential PET-MAD, and not DFT, 4 runs (192 atoms): 30 to 34 s each on 4 vCPUs (Intel Xeon).", "PBEsol test for moments, in VASP, 4 runs (192 atoms): 1,169 to 2,718 s each on 32 vCPUs (AMD EPYC).", "PBEsol relaxation, in VASP, 4 runs (192 atoms): 362 to 3,070 s each on 32 vCPUs (AMD EPYC, Intel Xeon).", "r²SCAN single point with optical matrix elements, in VASP, 6 runs (192 atoms): 2,745 to 18,159 s each on 32 vCPUs (AMD EPYC, Intel Xeon).", "PBEsol single point with optical matrix elements, in VASP, 6 runs (192 atoms): 1,094 to 6,842 s each on 32 vCPUs (AMD EPYC, Intel Xeon).", "LDA single point with optical matrix elements, in VASP, 6 runs (192 atoms): 1,897 to 7,382 s each on 32 vCPUs (AMD EPYC, Intel Xeon)."]}